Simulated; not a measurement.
{"formula": "VMoO5", "space_group": "P4/n", "property": "formation and cohesive energy", "units": {"formation energy": "eV per atom", "cohesive energy": "eV per atom"}, "notes": ["The measured volume is a single paper's, mostly at room temperature, and other papers' can differ from it by 1 or 2%.", "These energies are for 0 K, without zero-point motion, and without spin–orbit coupling unless their method names it.", "The starting structure is a measured one from the Crystallography Open Database, with 14 atoms in the primitive cell.", "Each ground state has the lowest of a few collinear magnetic orders, which needn't be the real crystal's.", "A method without structure_from relaxed the crystal itself. Its time sums all of its runs on this crystal, with any search of magnetic orders. A method with structure_from starts from that ground state, whose runs its time leaves out, and so does one with relaxed_again_from, which then relaxes the crystal by its own method. Runs on elements and free atoms, which many crystals share, are mostly left out too. Machines differ, so like runs' times can differ severalfold. K-points are counted before symmetry."], "caution": "Some of these results are doubtful; see the notes after them.", "calculated": {"the local density approximation": [{"method": "LDA", "program": "our DFT code", "notes": ["The ground state's runs didn't search the filling of the open d or f shell, so a state of lower energy, perhaps with a gap, may have been missed.", "Its PAW files were made for PBE, and in tests two programs' LDA formation energies typically differed by 0.01 eV per atom, and by 0.02 in oxides."], "values": {"formation energy": -2.376}, "volume_above_measured_percent": -5.2, "magnetic_order": "antiferromagnetic", "vCPU_hours": 1.9, "longest_run": "Our DFT code, LDA relaxation (14 atoms, 72 k-points, spin-polarised, 9 steps): 59 s on 4 vCPUs (Intel Xeon)"}], "GGAs": [{"method": "BLYP", "program": "our DFT code", "caution": "Some of these results are doubtful; see the notes after them.", "values": {"formation energy": -2.334}, "volume_above_measured_percent": 23.2, "magnetic_order": "antiferromagnetic", "vCPU_hours": 1.4, "longest_run": "Our DFT code, BLYP single point with band energies (14 atoms, 160 k-points, bands at 13 k-points, spin-polarised): 38 s on 4 vCPUs (Intel Xeon)", "notes_on_the_results": {"notes": ["Its layers, chains or molecules are all but unbound in this functional, so its volume probably depends on where the relaxation stopped."]}}, {"method": "PBE", "program": "VASP 6.6.1", "values": {"formation energy": -2.155}, "volume_above_measured_percent": 14.5, "magnetic_order": "antiferromagnetic"}, {"method": "PBE", "program": "our DFT code", "values": {"formation energy": -2.153}, "volume_above_measured_percent": 14.1, "magnetic_order": "antiferromagnetic", "vCPU_hours": 1.4, "longest_run": "Our DFT code, PBE relaxation (28 atoms, 96 k-points, spin-polarised, 2 steps): 49 s on 16 vCPUs (Intel Xeon)"}, {"method": "PBEsol", "program": "our DFT code", "values": {"formation energy": -2.153}, "volume_above_measured_percent": 3.3, "magnetic_order": "antiferromagnetic", "vCPU_hours": 0.83, "longest_run": "Our DFT code, PBEsol relaxation (14 atoms, 72 k-points, spin-polarised, 9 steps): 55 s on 4 vCPUs (Intel Xeon)"}, {"method": "PBEsol", "program": "VASP 6.6.1", "values": {"formation energy": -2.16}, "volume_above_measured_percent": 3.3, "magnetic_order": "antiferromagnetic", "notes_on_the_results": {"notes": ["Its relaxed structure has space group P4/nmm, to within 0.1 Å."]}}, {"method": "revPBE", "program": "our DFT code", "caution": "Some of these results are doubtful; see the notes after them.", "values": {"formation energy": -2.061}, "volume_above_measured_percent": 33.7, "magnetic_order": "antiferromagnetic", "vCPU_hours": 1.3, "longest_run": "Our DFT code, revPBE relaxation (14 atoms, 48 k-points, spin-polarised, 12 steps): 67 s on 4 vCPUs (Intel Xeon)", "notes_on_the_results": {"notes": ["Its layers, chains or molecules are all but unbound in this functional, so its volume probably depends on where the relaxation stopped."]}}, {"method": "RPBE", "program": "our DFT code", "caution": "Some of these results are doubtful; see the notes after them.", "values": {"formation energy": -2.074}, "volume_above_measured_percent": 33.5, "magnetic_order": "antiferromagnetic", "vCPU_hours": 1.2, "longest_run": "Our DFT code, RPBE relaxation (14 atoms, 48 k-points, spin-polarised, 11 steps): 62 s on 4 vCPUs (Intel Xeon)", "notes_on_the_results": {"notes": ["Its layers, chains or molecules are all but unbound in this functional, so its volume probably depends on where the relaxation stopped."]}}], "GGAs with dispersion forces": [{"method": "BEEF-vdW", "program": "VASP 6.6.1", "values": {"formation energy": -2.167}, "volume_above_measured_percent": 15.6, "magnetic_order": "antiferromagnetic"}, {"method": "optB86b-vdW", "program": "VASP 6.6.1", "values": {"formation energy": -2.251}, "volume_above_measured_percent": 0.3, "magnetic_order": "antiferromagnetic"}, {"method": "optB88-vdW", "program": "VASP 6.6.1", "values": {"formation energy": -2.348}, "volume_above_measured_percent": 1.3, "magnetic_order": "antiferromagnetic"}, {"method": "PBE+D3", "program": "our DFT code", "caution": "Some of these results are doubtful; see the notes after them.", "values": {"formation energy": -2.123}, "volume_above_measured_percent": 2.5, "magnetic_order": "antiferromagnetic", "vCPU_hours": 1.0, "longest_run": "Our DFT code, PBE+D3 single point (14 atoms, 128 k-points, spin-polarised, light settings): 27 s on 4 vCPUs (Intel Xeon)"}, {"method": "rev-vdW-DF2", "program": "VASP 6.6.1", "values": {"formation energy": -2.244}, "volume_above_measured_percent": 2.0, "magnetic_order": "antiferromagnetic"}, {"method": "revPBE+D3", "program": "our DFT code", "caution": "Some of these results are doubtful; see the notes after them.", "values": {"formation energy": -2.001}, "volume_above_measured_percent": 0.0, "magnetic_order": "antiferromagnetic", "vCPU_hours": 0.78, "longest_run": "Our DFT code, revPBE+D3 relaxation (14 atoms, 48 k-points, spin-polarised, 6 steps): 34 s on 4 vCPUs (Intel Xeon)"}, {"method": "rVV10", "program": "VASP 6.6.1", "values": {"formation energy": -2.301}, "volume_above_measured_percent": 1.5, "magnetic_order": "antiferromagnetic"}, {"method": "vdW-DF-cx", "program": "VASP 6.6.1", "values": {"formation energy": -2.174}, "volume_above_measured_percent": 0.2, "magnetic_order": "antiferromagnetic"}, {"method": "vdW-DF2", "program": "VASP 6.6.1", "values": {"formation energy": -2.481}, "volume_above_measured_percent": 10.9, "magnetic_order": "antiferromagnetic"}, {"method": "vdW-DF3-opt2", "program": "VASP 6.6.1", "values": {"formation energy": -2.272}, "volume_above_measured_percent": 0.4, "magnetic_order": "antiferromagnetic"}], "meta-GGAs": [{"method": "LAK", "program": "VASP 6.6.1", "values": {"formation energy": -2.423}, "volume_above_measured_percent": 1.5, "magnetic_order": "antiferromagnetic", "notes_on_the_results": {"notes": ["Its formation energy is from bcc V (space group Im-3m, antiferromagnetic in LAK, unlike the real metal), bcc Mo (space group Im-3m) and O₂ molecules."]}}, {"method": "MS2", "program": "VASP 6.6.1", "values": {"formation energy": -2.185}, "volume_above_measured_percent": 2.3, "magnetic_order": "antiferromagnetic"}, {"method": "revTPSS", "program": "VASP 6.6.1", "notes": ["In our tests this functional took one or more elements, which it isn't run on, to energies that seem too low by over 0.1 eV per atom. A compound could do the same."], "values": {"formation energy": -2.047}, "volume_above_measured_percent": 5.0, "magnetic_order": "ferromagnetic, undecided"}, {"method": "r²SCAN", "program": "our DFT code", "values": {"formation energy": -2.32, "cohesive energy": 5.82}, "volume_above_measured_percent": 1.1, "magnetic_order": "antiferromagnetic", "vCPU_hours": 1.0, "longest_run": "Our DFT code, r²SCAN relaxation (28 atoms, 36 k-points, spin-polarised, 8 steps): 27 s on 16 vCPUs (AMD EPYC)"}, {"method": "r²SCAN", "program": "VASP 6.6.1", "values": {"formation energy": -2.332, "cohesive energy": 5.8}, "volume_above_measured_percent": 1.1, "magnetic_order": "antiferromagnetic"}, {"method": "r²SCAN", "program": "ABINIT 10.8.3", "notes": ["With this program's PAW files, the formation energies of some oxides, nitrides and fluorides lay 0.04 to 0.07 eV per atom from another program's in tests."], "values": {"formation energy": -2.296}, "volume_above_measured_percent": 2.5, "magnetic_order": "antiferromagnetic"}, {"method": "r²SCAN+D3", "program": "our DFT code", "caution": "Some of these results are doubtful; see the notes after them.", "values": {"formation energy": -2.315}, "volume_above_measured_percent": -2.8, "magnetic_order": "antiferromagnetic", "vCPU_hours": 0.79, "longest_run": "Our DFT code, r²SCAN+D3 single point (14 atoms, 192 k-points, spin-polarised): 38 s on 4 vCPUs (Intel Xeon)"}, {"method": "r²SCAN+D4", "program": "our DFT code", "values": {"formation energy": -2.353}, "volume_above_measured_percent": -0.6, "magnetic_order": "antiferromagnetic", "vCPU_hours": 1.3, "longest_run": "Our DFT code, r²SCAN+D4 relaxation (14 atoms, 128 k-points, 13 steps): 54 s on 16 vCPUs (Intel Xeon)"}, {"method": "r²SCAN+rVV10", "program": "our DFT code", "values": {"formation energy": -2.342, "cohesive energy": 5.94}, "volume_above_measured_percent": -4.3, "magnetic_order": "antiferromagnetic", "vCPU_hours": 0.6, "longest_run": "Our DFT code, r²SCAN+rVV10 single point with band energies (14 atoms, 192 k-points, bands at 16 k-points, spin-polarised): 52 s on 4 vCPUs (Intel Xeon Platinum 8259CL)"}, {"method": "SCAN", "program": "VASP 6.6.1", "values": {"formation energy": -2.343}, "volume_above_measured_percent": -1.2, "magnetic_order": "antiferromagnetic", "notes_on_the_results": {"notes": ["Its formation energy is from bcc V (space group Im-3m, ferromagnetic in SCAN, unlike the real metal), bcc Mo (space group Im-3m) and O₂ molecules."]}}], "functionals with a Hubbard U": [{"method": "PBE+U", "program": "our DFT code", "is_fitted_to_such_measurements": true, "notes": ["The reference energies of O₂, F₂, Cl₂ and each metal with a U, and most values of U, were fitted to measured formation enthalpies, which may have included this crystal's."], "values": {"formation energy": -2.19}, "volume_above_measured_percent": 15.4, "magnetic_order": "antiferromagnetic", "vCPU_hours": 1.3, "longest_run": "Our DFT code, PBE+U relaxation (14 atoms, 48 k-points, spin-polarised, 9 steps): 60 s on 4 vCPUs (Intel Xeon)"}, {"method": "r²SCAN+U+rVV10", "program": "our DFT code", "is_fitted_to_such_measurements": true, "notes": ["The reference energies of O₂, F₂, Cl₂ and each metal with a U, and most values of U, were fitted to measured formation enthalpies, which may have included this crystal's."], "values": {"formation energy": -2.126}, "volume_above_measured_percent": -4.8, "magnetic_order": "antiferromagnetic", "vCPU_hours": 0.92, "longest_run": "Our DFT code, r²SCAN+U+rVV10 search for the lowest filling of the orbitals (14 atoms, 16 k-points, spin-polarised, light settings): 27 s on 4 vCPUs (AMD EPYC)"}], "hybrid functionals": [{"method": "B3LYP", "program": "our DFT code", "values": {}, "volume_above_measured_percent": 15.9, "magnetic_order": "antiferromagnetic, undecided", "vCPU_hours": 6.5, "longest_run": "Our DFT code, B3LYP relaxation (28 atoms, 16 k-points, spin-polarised, 9 steps): 9.8 min on 16 vCPUs (Intel Xeon)"}, {"method": "HSE06", "program": "our DFT code", "values": {"formation energy": -2.223}, "volume_above_measured_percent": 10.2, "magnetic_order": "antiferromagnetic, undecided", "vCPU_hours": 5.9, "longest_run": "Our DFT code, HSE06 relaxation (28 atoms, 16 k-points, spin-polarised, 8 steps): 6.9 min on 16 vCPUs (Intel Xeon)", "notes_on_the_results": {"notes": ["Its formation energy is from bcc V (space group Im-3m, ferromagnetic in the lowest state that our search found in HSE06, unlike the real metal; the moments lower it by about 35 meV per atom), bcc Mo (space group Im-3m) and O₂ molecules."]}}, {"method": "HSE06+D3", "program": "our DFT code", "caution": "Some of these results are doubtful; see the notes after them.", "values": {"formation energy": -2.152}, "volume_above_measured_percent": -2.1, "magnetic_order": "antiferromagnetic", "vCPU_hours": 3.0, "longest_run": "Our DFT code, HSE06+D3 single point (14 atoms, 45 k-points, spin-polarised): 2.1 min on 16 vCPUs (Intel Xeon)", "notes_on_the_results": {"notes": ["Its formation energy is from bcc V (space group Im-3m, ferromagnetic in the lowest state that our search found in HSE06+D3, unlike the real metal; the moments lower it by about 35 meV per atom), bcc Mo (space group Im-3m) and O₂ molecules."]}}, {"method": "HSEsol", "program": "our DFT code", "values": {"formation energy": -2.235}, "volume_above_measured_percent": 1.4, "magnetic_order": "antiferromagnetic", "vCPU_hours": 16, "longest_run": "Our DFT code, HSEsol relaxation (28 atoms, 16 k-points, spin-polarised, 12 steps): 24 min on 16 vCPUs (AMD EPYC)", "notes_on_the_results": {"notes": ["Its formation energy is from bcc V (space group Im-3m, ferromagnetic in the lowest state that our search found in HSEsol, unlike the real metal), bcc Mo (space group Im-3m) and O₂ molecules."]}}, {"method": "PBE0", "program": "our DFT code", "values": {}, "volume_above_measured_percent": 9.9, "magnetic_order": "antiferromagnetic, undecided", "vCPU_hours": 5.0, "longest_run": "Our DFT code, PBE0 relaxation (28 atoms, 16 k-points, spin-polarised, 8 steps): 3.9 min on 16 vCPUs (AMD EPYC)"}, {"method": "r²SCAN0", "program": "our DFT code", "values": {}, "volume_above_measured_percent": 0.2, "magnetic_order": "antiferromagnetic", "vCPU_hours": 4.4, "longest_run": "Our DFT code, r²SCAN0 relaxation (28 atoms, 16 k-points, spin-polarised, 7 steps): 4.7 min on 16 vCPUs (AMD EPYC)"}, {"method": "r²SCANh", "program": "our DFT code", "values": {}, "volume_above_measured_percent": 0.9, "magnetic_order": "antiferromagnetic", "vCPU_hours": 4.4, "longest_run": "Our DFT code, r²SCANh single point (28 atoms, 16 k-points, spin-polarised): 3.3 min on 16 vCPUs (AMD EPYC)"}]}, "without_a_value": [{"methods": ["AM05 in VASP"], "why": "It ran, and gave no value of this that we count. Its report says: Elemental O couldn't be calculated in AM05, so there is no formation energy."}, {"methods": ["r²SCAN-L in VASP"], "why": "Our set-up doesn't run it."}, {"methods": ["OFR2 in VASP"], "why": "Our set-up doesn't run it."}], "notes_on_the_results": {"notes": ["The ground states with a U are in r²SCAN+U+rVV10 (U = 1 eV on V and 2.7 eV on Mo) and PBE+U (U = 2.4 eV on V and 4.38 eV on Mo)."], "notes_on_several_methods": [{"methods": ["BLYP", "PBE", "PBEsol in our DFT code", "revPBE", "RPBE", "BEEF-vdW", "PBE+U", "B3LYP", "HSE06", "PBE0"], "note": "Its relaxed structure has space group P4/nmm."}, {"methods": ["PBE+D3", "revPBE+D3", "r²SCAN+D3", "HSE06+D3"], "note": "D3's coefficients change steeply with this crystal's size, which may have given it a false cell, energy, modulus or magnetic order."}]}}